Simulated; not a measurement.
{"formula": "K2AgAlH6", "space_group": "I4/mmm", "property": "effective masses", "method": {"name": "r²SCAN without spin–orbit coupling or phonons, as the bare bands' conductivity masses, averaged over each edge's carriers at 300 K", "program": "The DFT code and BoltzTraP2 26.3.1", "known_error": "In our tests against HSE06 with spin–orbit coupling, r²SCAN's mean masses were 8% off for the electrons of 12 semiconductors and 13% off for the holes of nine, which were mostly too light."}, "notes": ["A carrier's mass is the harmonic mean over directions.", "The distance to the next band is the least at one k-point, among the states within 0.1 eV of the edge.", "Coordinates of k are in the reciprocal axes of the conventional cell."], "caution": "Some of these results are doubtful; see the notes after them.", "structure": {"cell": {"a": 5.825, "c": 7.402}, "sites": [["K", "4d", 0, 0.5, 0.25], ["Ag", "2a", 0, 0, 0], ["Al", "2b", 0, 0, 0.5], ["H", "4e", 0, 0, 0.2472], ["H", "8h", 0.288, 0.288, 0]], "relaxed_in": "r²SCAN", "starting_structure": "a calculated one from the Alexandria database"}, "values": {"electron_mass_mₑ": 1.2, "electron_masses_by_direction_mₑ": {"in the ab plane": 1.1, "along c": 1.3}, "electron_density_of_states_mass_mₑ": 1.9, "effective_density_of_conduction_states_at_300_K_per_cm3": 6.7e+19, "conduction_bottom_at": "near k = (0, 0, 0.13)", "distance_to_the_next_conduction_band_eV": 2.93, "hole_mass_mₑ": 0.41, "hole_masses_by_direction_mₑ": {"in the ab plane": 0.4, "along c": 0.45}, "hole_density_of_states_mass_mₑ": 0.84, "effective_density_of_valence_states_at_300_K_per_cm3": 1.9e+19, "valence_top_at": "zone-boundary point k = (0.5, 0.5, 0)", "distance_to_the_next_valence_band_eV": "over 3"}, "ground_state": {"method": "r²SCAN", "program": "dft", "energy_above_hull_meV_per_atom": 63, "magnetic_order": "none"}, "notes_on_the_results": {"notes": ["Holes, whose edge lies at the zone-boundary point k = (0.5, 0.5, 0): 0.40 mₑ in the ab plane and 0.45 along c, with a harmonic mean of 0.41. Their density-of-states mass, with all bands and valleys, is 0.84 mₑ. At the edge's own wavevector, the next band lies over 3 eV lower. Among the states within 0.1 eV of the edge, that vertical distance falls to about 3.06 eV.", "HSE06 puts the conduction bottom at Γ, so the electrons' masses may differ from these.", "The remaining notes are on the crystal's structure and ground state.", "At its size, the gap in r²SCAN is typically 20 to 40% too narrow, by our tests, and can be under half the real one."]}, "run_times": {"this_property": ["r²SCAN single point with band energies, 2 runs (10 atoms, 192 k-points): 8 s (bands at 50 k-points) and 11 s (bands at 145 k-points) on 4 vCPUs (Intel Xeon).", "r²SCAN single point with band energies, 4 runs (10 atoms, 192 k-points): from 6 s (bands at 242 k-points) to 8 s (bands at 320 k-points) on 16 vCPUs (Intel Xeon), summing to 27 s.", "BoltzTraP2, band interpolation and Boltzmann transport (10 atoms, 2 bands, 628 irreducible k-points): 30 s on 4 vCPUs (AMD EPYC).", "Together these used 10 vCPU-minutes."]}}